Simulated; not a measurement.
{"material": "amorphous Si₉₂Ca₈ oxynitride with 76% N", "nominal_atomic_percent": {"Ca": 3.35, "N": 44.22, "O": 13.96, "Si": 38.47}, "how_its_cells_were_made": "The learned potential PET-MAD-S 1.6 cooled 6 melts of about 101 atoms (starting temperature 3600 to 4200 K) at 78 to 92 K/ps, with its pressure corrected to DFT's, to 45% of their starting temperature, and then to 300 K in a few ps. VASP, in r²SCAN+rVV10 without spin, then relaxed each glass's atoms and volume at 0 K. Springs kept the hot anions from pairing. So fast a quench leaves more disorder than a real glass has, and the composition may really crystallise or unmix.", "cell": "Number 2 of 6. One cell's values scatter about the glass's.", "atoms_in_the_cell": {"Ca": 3, "N": 46, "O": 14, "Si": 40}, "structure": {"method": "A learned potential's quench, last relaxed in r²SCAN+rVV10 by our DFT code.", "cubic_cell_side_angstrom": 10.752, "positions_angstrom": {"Ca": [[3.6, 2.51, 3.02], [6.01, 9.94, 4.04], [4.03, 8.91, 6.96]], "N": [[1.12, 4.03, 3.53], [4.2, 0.36, 8.71], [5.13, 7.92, 5.08], [5.0, 9.65, 0.67], [3.63, 5.77, 3.96], [9.38, 4.64, 2.39], [9.77, 1.52, 0.41], [6.96, 1.39, 7.75], [1.21, 6.58, 7.28], [4.8, 2.27, 1.09], [9.52, 0.06, 8.63], [2.86, 10.52, 5.68], [1.6, 5.9, 1.86], [4.34, 6.95, 0.55], [1.38, 10.7, 9.73], [8.68, 8.41, 7.81], [2.76, 2.35, 9.87], [10.63, 2.49, 9.01], [0.71, 9.21, 7.23], [8.61, 10.53, 5.94], [1.57, 1.34, 7.46], [2.5, 0.3, 2.8], [3.34, 8.8, 9.35], [5.74, 8.34, 8.99], [0.51, 3.83, 0.5], [5.48, 2.79, 9.29], [7.47, 6.36, 3.71], [7.32, 0.45, 1.42], [7.5, 3.79, 4.6], [3.26, 4.48, 0.18], [3.7, 8.45, 2.91], [0.61, 3.94, 6.42], [1.93, 6.94, 10.1], [0.83, 6.38, 4.43], [5.97, 1.61, 3.49], [7.99, 8.74, 10.64], [0.49, 0.43, 5.03], [10.13, 8.14, 5.25], [6.53, 8.42, 2.12], [9.44, 7.62, 2.16], [7.63, 4.12, 7.67], [1.67, 4.63, 8.74], [10.63, 8.64, 10.04], [9.56, 1.95, 6.49], [8.56, 4.09, 10.37], [8.92, 1.42, 3.49]], "O": [[9.74, 10.05, 1.62], [7.55, 6.39, 9.23], [7.48, 8.42, 5.28], [7.34, 5.9, 1.18], [2.53, 7.95, 5.47], [9.81, 5.4, 8.35], [1.0, 8.78, 3.23], [5.6, 3.47, 6.48], [6.69, 5.97, 6.13], [9.52, 5.13, 5.1], [6.37, 10.67, 9.82], [3.91, 6.33, 8.39], [7.35, 3.11, 1.94], [2.02, 9.03, 0.93]], "Si": [[1.99, 0.18, 4.34], [5.74, 1.1, 8.93], [8.8, 8.83, 6.1], [0.39, 4.6, 2.0], [6.75, 9.72, 0.71], [2.09, 5.6, 3.46], [7.48, 8.01, 9.1], [7.44, 2.4, 3.67], [0.25, 2.45, 7.29], [6.57, 7.1, 5.0], [9.95, 3.07, 10.45], [2.52, 0.98, 8.93], [1.87, 3.75, 10.16], [6.9, 4.39, 6.1], [0.47, 5.1, 7.66], [4.82, 8.22, 1.61], [8.56, 0.81, 7.37], [8.49, 5.02, 3.88], [9.57, 8.7, 0.68], [2.27, 6.22, 8.62], [2.32, 9.39, 2.42], [1.71, 8.84, 10.12], [10.6, 0.82, 9.72], [8.11, 4.48, 1.2], [4.37, 7.4, 9.58], [9.01, 0.73, 1.75], [6.38, 3.03, 7.88], [0.33, 4.72, 4.93], [2.78, 6.1, 0.59], [10.13, 9.19, 8.46], [3.72, 7.41, 4.35], [10.58, 7.71, 3.62], [7.71, 7.16, 2.22], [1.36, 10.68, 6.54], [9.62, 0.92, 5.06], [6.17, 1.71, 1.77], [4.21, 3.05, 10.49], [0.96, 7.75, 6.06], [8.35, 5.03, 8.9], [4.74, 9.76, 9.71]]}}, "density": {"method": "The volume that VASP's r²SCAN+rVV10 gave after the learned potential's quench.", "known_error": "It was 4% from the measured density (root mean square) in 45 oxide glasses and dense films.", "g_per_cm3": 2.82}, "thermal_conductivity": {"method": "Calculated by the harmonic theory of Allen and Feldman, in r²SCAN+rVV10 without spin, by our plane-wave PAW DFT code. That relaxed the cell's atoms again at its volume, to 0.003 eV/Å, and found its force constants by perturbation theory, at 500 eV and Γ. They were interpolated to 4×4×4 wavevectors, with the long-ranged forces of the Born charges. A mode's diffusivity sums its couplings to the others by the heat flux, and we gave that sum's delta function a Gaussian's standard deviation of 1.7 meV, which is four spacings of the lower half of the modes. The modes have Bose–Einstein statistics, and the structure is frozen at every temperature. Anharmonicity, the long free paths of sound waves, any electrons' heat and a film's interfaces are left out.", "known_error": "It usually reads low, and it failed its check on films. For about 55 bulk oxide glasses at room temperature, it gave a median 0.8 of the measured value, and 0.65 to 1.1 for eight in ten. About a quarter of those were measured as diffusivities, which we multiplied by our own heat capacities. For 19 oxide and nitride films the median was 0.8 too, but that range was 0.5 to 1.6, and it predicted the changes between one laboratory's films no better than assuming none. In–Zn and In–Ga–Zn oxides read 0.45 to 0.75, and no oxide of Hf or Zr could be checked. Other temperatures are nearly unchecked, and the cold values can be much lower still, as Si₃N₄'s was at 100 K.", "at_300_k_w_per_m_k": 1.16, "along_x_y_and_z_at_300_k_w_per_m_k": [1.14, 1.14, 1.2], "by_temperature_w_per_m_k": {"100 K": 0.439, "150 K": 0.694, "200 K": 0.894, "250 K": 1.05, "300 K": 1.16, "400 K": 1.32, "500 K": 1.41, "600 K": 1.47}}, "dielectric_response": {"method": "Perturbation theory in r²SCAN+rVV10 by our DFT code, on a shifted 2×2×2 mesh, with the ions' part from the harmonic modes at Γ. One soft mode can dominate that part in a cell.", "known_error": "These weren't themselves checked against measurements. In 356 oxide cells both constants were a median 2% above those of a method in VASP, whose static constant erred by about 25% against measured oxides. That one was 1.6 to 1.8 times too high for five of nine films with much La or Zr, and only 0.4 to 0.6 of the four highest measured constants, those of Nb₂O₅, SrTa₂O₆, LaLuO₃ and a bismuth borate.", "electronic_dielectric_constant": 3.58, "static_dielectric_constant": 9.28, "mean_born_charges_e": {"Ca": 2.47, "N": -2.33, "O": -1.98, "Si": 3.18}}, "run_times": ["r²SCAN+rVV10 relaxation, perturbation theory with a field and Allen–Feldman sums in our DFT code (103 atoms): 420 s on 16 vCPUs (AMD EPYC)."]}